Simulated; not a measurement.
{"formula": "Ti12In3Sn", "space_group": "Pmmm", "property": "plasma frequency and Fermi velocity", "method": {"name": "r²SCAN", "program": "The DFT code and BoltzTraP2 26.3.1", "known_error": "In our tests on 28 metals, its plasma frequencies missed the measured ones by 13% in the median and were mostly too high, most of all in the magnets Fe and FeSn, at 1.7 and 2.6 times the measured."}, "notes": ["BoltzTraP2 interpolated the bands from 855 irreducible k-points. The sums over the Fermi surface are at 300 K, without spin–orbit coupling. The plasma frequency is Drude's, unscreened. All electrons are taken to have one mean free path λ, which isn't calculated. Correlations that make electrons heavier are left out.", "These are the figures of the magnetic order that is given, and can change much with that order.", "The remaining notes are on the crystal's structure and ground state.", "r²SCAN can give a metal moments that are too large, or that the real one lacks, and can choose the wrong order."], "caution": "Some of these results are doubtful; see the notes after them.", "values": {"plasma_frequency_eV": 2.66, "rms_fermi_velocity_1e5_m_per_s": 2.34, "resistivity_times_mean_free_path_1e-16_ohm_m2": 17.4, "lowest_plasma_frequency_eV": 2.55, "highest_plasma_frequency_eV": 2.73, "resistivity_times_mean_free_path_along_best_axis_1e-16_ohm_m2": 16.4, "resistivity_times_mean_free_path_along_worst_axis_1e-16_ohm_m2": 19.4, "spin_polarisation_of_current_percent": -12}, "structure": {"cell": {"a": 5.28, "b": 5.276, "c": 10.556}, "sites": [["Ti", "2i", 0.2497, 0, 0], ["Ti", "2j", 0.2502, 0, 0.5], ["Ti", "2r", 0, 0.5, 0.1248], ["Ti", "2r", 0, 0.5, 0.3752], ["Ti", "4v", 0.5, 0.25, 0.2501], ["In", "1f", 0.5, 0.5, 0], ["In", "2q", 0, 0, 0.2504], ["Sn", "1h", 0.5, 0.5, 0.5]], "relaxed_in": "r²SCAN", "starting_structure": "a calculated one from the Alexandria database"}, "ground_state": {"method": "r²SCAN", "program": "dft", "energy_above_hull_meV_per_atom": 14, "magnetic_order": "ferromagnetic", "kind_of_order_is_decided_in_this_method": false}, "notes_on_the_results": {"notes": ["Those differ slightly, which adds to the error of any difference between the runs, and can by itself fail a check.", "The plasma frequency is 2.73 eV along a, 2.70 along b and 2.55 along c, with a root mean square of 2.66.", "The resistivity times λ is 16.4 × 10⁻¹⁶ Ω m² along a, 16.8 along b and 19.4 along c, with a harmonic mean of 17.4.", "The mean plasma frequency is 1.77 eV for the majority spin and 1.99 eV for the minority spin, which add in squares. In these sums the two spins have 0.56 and 0.35 states per eV and atom, with root-mean-square velocities of 1.99 and 2.80 × 10⁵ m/s. With one relaxation time, the current's spin polarisation is 12%, in favour of the minority spin.", "The remaining notes are on the crystal's structure and ground state.", "The magnetic order is undecided, since the lowest states are too close to rank with confidence."]}, "run_times": {"this_property": ["r²SCAN single point with band energies, 5 runs (16 atoms, 300 k-points, spin-polarised): from 1.7 min (bands at 60 k-points) to 2.9 min (bands at 427 k-points) on 16 vCPUs (AMD EPYC), summing to 11 min.", "r²SCAN single point with band energies, 8 runs (16 atoms, 300 k-points, spin-polarised): from 35 s (bands at 60 k-points) to 74 s (bands at 427 k-points) on 16 vCPUs (AMD EPYC), summing to 8.3 min.", "BoltzTraP2, band interpolation and Boltzmann transport, 4 runs (16 atoms, 23 bands): from 6 s (132 irreducible k-points) to 14 s (855 irreducible k-points) on 4 vCPUs (AMD EPYC), summing to 36 s.", "Together these used 5.1 vCPU-hours."]}}